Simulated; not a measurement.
{"formula": "Sr3B2S6", "space_group": "C2/c", "property": "point defect", "of": {"defect": "Si on B's site"}, "method": {"name": "r²SCAN supercell at one k-point, searched from several starting structures in PBEsol, corrected for its size, and set against HSE06's band edges", "program": "VASP 6.6.1, with our DFT code for the band edges and the permittivity, and pydefect 0.10.1 for the correction"}, "notes": ["Charges from +1 to −1 were calculated, in a supercell of 66 atoms whose images lie 10.2 Å apart. There, at one mean-value k-point, away from Γ, VASP relaxed eleven defect structures with PBEsol, and then, with r²SCAN, the best at each charge that the defect held. A relaxation stops, often at its first step in the second functional, once it is predicted to gain under 4 meV more in the first or 8 meV in the second, and that gain is counted. One that runs out of steps may have up to 50 meV left. The size correction (after Kumagai and Oba) uses a static permittivity of 8.8 to 9.2 by axis.", "The remaining notes are on the crystal's structure and ground state.", "The gap in r²SCAN is typically 20 to 30% too narrow, by our tests."], "caution": "Some of these results are doubtful; see the notes after them.", "values": {"host_band_gap_eV": 3.3, "stable_charges": [1, 0, -1], "transition_levels": [{"charges": "+1/0", "above_valence_band_eV": 1.78, "below_conduction_band_eV": 1.52}, {"charges": "0/-1", "above_valence_band_eV": 2.24, "below_conduction_band_eV": 1.06}], "formation_energy_with_fermi_level_at_valence_band_top_eV": {"+1": 0.09, "0": 1.87, "-1": 4.1}, "formation_energy_with_fermi_level_in_mid_gap_eV": 1.74, "growth_for_these_energies": {"favours_the_defect": "most", "chemical_potentials_from_elements_at_0_K_eV": {"Si": -1.2, "B": -0.22}, "in_equilibrium_with": ["solid SrS from the Materials Project", "solid B₆S from our own calculations", "solid Sr₂SiS₄ from the Materials Project"]}, "unpaired_electrons": {"+1": 0, "0": 1, "-1": 0}, "capture_of_a_carrier": {"charge_before": 0, "captures": "hole", "zero_phonon_line_eV": 1.78, "relaxation_energy_eV": 1.05, "mean_phonon_energy_meV": 34, "huang_rhys_factor": 31.4, "classical_barrier_to_nonradiative_capture_eV": 0.13, "emission_peak_if_radiative_eV": 0.73, "emission_width_at_300_K_eV": 0.59}}, "structure": {"cell": {"a": 10.241, "b": 6.646, "c": 15.512, "beta": 102.3}, "sites": [["Sr", "4e", 0, 0.0192, 0.25], ["Sr", "8f", 0.1628, 0.4862, 0.5868], ["B", "8f", 0.1386, 0.3967, 0.8649], ["S", "8f", 0.0744, 0.2027, 0.9294], ["S", "8f", 0.111, 0.3416, 0.3923], ["S", "8f", 0.2218, 0.3069, 0.7801]], "relaxed_in": "r²SCAN", "starting_structure": "a measured one from the Crystallography Open Database"}, "ground_state": {"method": "r²SCAN", "program": "our DFT code", "energy_above_hull_meV_per_atom": 0, "magnetic_order": "none"}, "notes_on_the_results": {"notes": ["Aligned by the mean electrostatic potential, HSE06's valence-band top lies 0.43 eV below r²SCAN's, and its conduction-band bottom 0.20 eV above r²SCAN's, whose gap is 2.67 eV with the supercell's settings. Unless it is said below, a deep level stays put while those edges move, so its depth changes by that edge's shift.", "At a charge of +1, it has 3 S at 2.02 Å, where B had 3 S at 1.83 Å. At a charge of 0, with one unpaired electron and 48% of the atoms' spin on one Si, it has 3 S at 2.08 to 2.12 Å, where B had 3 S at 1.83 Å, and lies 0.4 Å off the site. At a charge of −1, it has 3 S at 2.16 to 2.25 Å, where B had 3 S at 1.83 Å, and lies 0.7 Å off the site.", "At a charge of 0 the defect can capture a hole from the valence-band top, which frees 1.78 eV. The atoms then move, by 4.2 amu^½ Å in mass-weighted distance, and give 1.05 eV to phonons, so the emission peaks at 0.73 eV. Of that relaxation, 0.20 eV is the correction for the cell's size, mostly for the ions' polarisation beyond it. The motion and its forces are only those within the cell. By the forces that set off that motion, the phonons' mean energy is 34 meV, and so the Huang–Rhys factor is 31. That makes the band 0.44 eV wide at half its height in the cold, and 0.59 eV at 300 K. The two states' parabolas cross 0.13 eV up, which is the classical barrier to capture without light. Any error in HSE06's gap passes into these energies. Stiff modes rule the phonons' mean energy, so the Huang–Rhys factor is a lower bound. The hole is taken from its band's edge, though by this method it first traps itself in this crystal, by 0.27 eV, which would lower the zero-phonon line by as much. In our tests in GaN, this method's emission peaks were 0.15 to 0.9 eV too low.", "Only the nearest neighbours are listed, so longer bonds may be left out. HSE06 often makes so wide a gap too narrow, by a few tenths of an eV or, in the widest, by over 2 eV, so levels may lie further from one edge or both than is given, and one just inside the true gap may be missed. The edges' error also passes into the formation energies of charged states, and of those with a shallow or localised carrier."], "on_the_method": {"known_error": "Twenty donors' levels were 0.15 eV from measured ones on average, but the seven deeper than 0.1 eV were 0.4 off and the worst 1.4; formation energies were 0.5 eV off for Schottky and Frenkel pairs, nearly all in halides, and a like calculation of neutral oxygen vacancies was 0.8 eV off."}}, "run_times": {"this_property": ["Our DFT code, r²SCAN single point (22 atoms, 24 k-points): 12 s on 4 vCPUs (AMD EPYC).", "Our DFT code, HSE06 single point with band energies (22 atoms, 30 k-points, bands at 4 k-points): 2.3 min on 32 vCPUs (AMD EPYC).", "Our DFT code, r²SCAN single point with band energies (22 atoms, 36 k-points, bands at 4 k-points): 18 s on 4 vCPUs (AMD EPYC).", "Our DFT code, r²SCAN DFPT Γ-point phonons, permittivity and Born charges with their ground state (22 atoms, 32 k-points, further k-points of its own for the field's response): 81 s on 16 vCPUs (AMD EPYC).", "pydefect, finite-size charge corrections, 12 runs: 2 s each on 4 vCPUs (AMD EPYC), summing to 24 s.", "Its runs, timed or not, include those on the perfect crystal, and any on an element, but not those behind its hull of competing phases."]}}